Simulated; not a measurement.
{"formula": "YCoAl3", "space_group": "Pnma", "property": "electric field gradients and quadrupole couplings", "method": {"name": "r²SCAN", "program": "dft", "known_error": "In our tests on 74 crystals, 83 quadrupole couplings of various elements lay typically 10% from the measured ones, and within 25% four times in five, though small ones can be far off."}, "notes": ["The gradients are for atoms at rest. Vzz is the tensor's principal value of largest size. A coupling is the size of eQVzz/h, for the isotope's tabulated quadrupole moment Q (Stone, IAEA, INDC(NDS)-0833, 2021). A site's number counts its element's sites in the structure's order.", "The remaining notes are on the crystal's structure and ground state.", "r²SCAN puts the magnetic metals Cr, Fe and Co too low in energy beside many of their compounds, so one that has been made can seem unstable, most of all where that element is among its competing phases."], "caution": "Some of these results are doubtful; see the notes after them.", "values": {"sites": {"Y": {"Vzz_1e21_V_per_m2": 6.02, "asymmetry": 0.65}, "Co": {"Vzz_1e21_V_per_m2": 3.23, "asymmetry": 0.84, "isotope": "59Co", "quadrupole_coupling_size_MHz": 32.8, "highest_NQR_line_MHz": 6.5}, "Al1": {"Vzz_1e21_V_per_m2": 1.88, "asymmetry": 0.81, "Vzz_axis": "at 56° to its shortest bond (to Co)", "isotope": "27Al", "quadrupole_coupling_size_MHz": 6.66, "highest_NQR_line_MHz": 1.82}, "Al2": {"Vzz_1e21_V_per_m2": 2.77, "asymmetry": 0.02, "Vzz_axis": "at 89° to its shortest bond (to Co)", "isotope": "27Al", "quadrupole_coupling_size_MHz": 9.81, "highest_NQR_line_MHz": 2.94}, "Al3": {"Vzz_1e21_V_per_m2": -4.86, "asymmetry": 0.25, "Vzz_axis": "towards a neighbouring Co", "isotope": "27Al", "quadrupole_coupling_size_MHz": 17.2, "highest_NQR_line_MHz": 5.11}}}, "structure": {"cell": {"a": 8.136, "b": 4.015, "c": 10.598}, "sites": [["Y", "4c", 0.1914, 0.25, 0.0105], ["Co", "4c", 0.118, 0.25, 0.3571], ["Al", "4c", 0.0482, 0.25, 0.5814], ["Al", "4c", 0.3499, 0.25, 0.7263], ["Al", "4c", 0.3913, 0.25, 0.2779]], "relaxed_in": "r²SCAN", "starting_structure": "a calculated one from the Alexandria database"}, "ground_state": {"method": "r²SCAN", "program": "dft", "energy_above_hull_meV_per_atom": 49, "magnetic_order": "none"}, "notes_on_the_results": {"notes": ["By Löwdin's projections, Al1's p orbital along the axis of Vzz holds 0.72 electrons, and the two across it 0.81 each on average; Al2's p orbital along the axis of Vzz holds 0.69 electrons, and the two across it 0.82 each on average; Al3's p orbital along the axis of Vzz holds 0.89 electrons, and the two across it 0.69 each on average. These counts move charge from anions to cations, so they compare only between sites with like neighbours, and to about 0.03 electron. In our tests an imbalance of under 0.2 electron followed the gradient poorly.", "At Y and Co, a coarser mesh of k-points may change the gradient by up to a quarter, or by 0.04 × 10²¹ V/m² where it is small.", "Where the asymmetry is near 1, Vzz's sign and axis say little."]}, "run_times": {"this_property": ["r²SCAN single point with electric field gradients, 2 runs (20 atoms): 13 s (264 k-points) and 23 s (512 k-points) on 16 vCPUs (AMD EPYC).", "r²SCAN single point (20 atoms, 264 k-points): 18 s on 16 vCPUs (AMD EPYC).", "Together these used 14 vCPU-minutes."]}}